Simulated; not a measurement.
{"formula": "Pb2PtBr8", "space_group": "C2/m", "property": "refractive index and optical absorption", "method": {"name": "r²SCAN+rVV10 by independent particles, moved to HSE06's gap, without excitons, local fields, phonons or spin–orbit coupling", "program": "dft", "known_error": "In our tests on 54 crystals with direct gaps over 1.2 eV, it missed the refractive index measured below the gap by 3% on average, while Abbe numbers were about a quarter too high, and absorption near the edge was often only half the measured."}, "notes": ["Local fields would lower the index and the absorption most for light polarised perpendicular to its chains. If p, d or f levels of Pb and Pt form a band edge, spin–orbit coupling mixes them, which can brighten a weak or forbidden transition, though not one that parity forbids, and can shrink the spread between polarisations.", "The onsets share the error of HSE06's gap. In our tests on nine compounds of Pd, Pt or Ir without moments, none an oxide, fluoride or chloride, HSE06 missed the measured gap by 0.3 eV on average, either way.", "In our tests on five halides of Tl or Pb, HSE06's gap with the coupling was 0.4 to 1.0 eV narrower than the measured one.", "Coordinates of k are in the reciprocal axes of the conventional cell.", "The remaining notes are on the crystal's structure and ground state.", "In our tests on compounds of Rh, Ir, Pd, Pt or Au with oxygen or a halogen, the gap in r²SCAN+rVV10 was typically 30 to 50% narrower than HSE06's, which may itself be too wide."], "structure": {"cell": {"a": 13.951, "b": 6.776, "c": 7.485, "beta": 92.82}, "sites": [["Pb", "4i", 0.1368, 0, 0.545], ["Pt", "2a", 0, 0, 0], ["Br", "4i", 0.1749, 0, 0.9432], ["Br", "4i", 0.322, 0, 0.4197], ["Br", "8j", 0.0338, 0.2513, 0.2346]], "relaxed_in": "r²SCAN+rVV10", "starting_structure": "a calculated one from the Alexandria database"}, "values": {"refractive_index_at_long_wavelengths": 2.33, "electronic_permittivity": 5.43, "refractive_index_at_589_nm": 2.58, "refractive_index_at_589_nm_by_polarisation": {"at 19° from a": 2.48, "along b": 2.55, "at 22° from c": 2.7}, "birefringence_at_long_wavelengths": 0.097, "birefringence_at_589_nm": 0.215, "abbe_number": null, "onset_of_direct_absorption_at_1_per_μm_eV": 2.35, "onset_above_band_gap_eV": 0.32, "onset_of_direct_absorption_at_10_per_μm_eV": 2.82, "direct_absorption_at_589_nm_per_μm": 0, "efficiency_of_an_ideal_solar_cell_0.5_μm_thick_by_direct_absorption_percent": 13.9}, "ground_state": {"method": "r²SCAN+rVV10", "program": "dft", "energy_above_hull_meV_per_atom": 65, "magnetic_order": "none"}, "notes_on_the_results": {"notes": ["Every transition is moved up by 0.69 eV, which makes the least direct gap 2.23 eV, as in HSE06. The band gap in HSE06 is 2.02 eV, and without phonons nothing is absorbed between the two.", "The transition across r²SCAN+rVV10's least direct gap, at a point near k = (0.05, 0.5, −0.01), is weak: its Kane energy 2|p|²/m is 0.08 eV, as a mean over polarisations. The first transition at that point whose mean Kane energy is 1 eV or more lies 2.02 eV higher.", "Some polarisation reaches 1 per μm at 2.23 eV, and at 2.43 eV all of them do, a spread of 0.20 eV. The first polarisation lies nearly perpendicular to the ab plane and the last along b, 90° apart. In between, the strongest absorption falls back to 1.6 per μm, at 2.36 eV.", "Up to 9 eV, the mean ε₂, smoothed by 0.1 eV, has peaks of 4.9 at 3.3 eV and 12 at 5.6 eV.", "The mean index rises by 0.2947 from 656 to 486 nm, for an Abbe number of 5.4, which doesn't count, since the crystal absorbs at or near those wavelengths.", "Sunlight (AM1.5G) offers 14.1 mA/cm² above the band gap of 2.02 eV, of which a film 500 nm thick on a mirror, with no reflection at its front, absorbs 8.8 by direct transitions. With only the radiative loss of a perfect absorber with that gap, a film's efficiency would be 13.9%.", "Spin–orbit coupling, which is left out, narrows the band gap by 0.05 eV, but hardly changes the least direct one."]}, "run_times": {"this_property": ["HSE06 single point with band energies (11 atoms, 48 k-points, bands at 5 k-points): 12 s on 16 vCPUs (AMD EPYC).", "r²SCAN+rVV10 single point with independent-particle optics (11 atoms, 48 k-points, 118 bands, k·p interpolation between the k-points): 1.9 min on 4 vCPUs (Intel Xeon).", "r²SCAN+rVV10 single point with independent-particle optics (11 atoms, 48 k-points, 1 k-point for the optics, 27 empty bands): 56 s on 4 vCPUs (Intel Xeon).", "Together these used 15 vCPU-minutes."]}}